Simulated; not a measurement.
{"formula": "Pd3VSe4", "space_group": "P-43m", "property": "optical response and colour of a metal", "method": {"name": "r²SCAN+rVV10", "program": "dft", "known_error": "In our tests on 21 metals, its reflectance near 633 nm missed the measured one by 4 percentage points in the median, but by 19 to 28 in copper, TiN and AuAl₂, and in an earlier test by 38 in VN."}, "notes": ["The spectrum is that of independent particles, without local fields or spin–orbit coupling. The free electrons' damping isn't calculated, but taken as 0.1 eV. The transitions between bands are smeared by 0.1 eV, and their lifetimes, which would smooth peaks and dips, are left out.", "A reflectance is a flat surface's at normal incidence, and the colour is that of its mirror reflection in daylight. They and ε are means over polarisations. The film is free-standing and has that mean ε, and the sunlight is AM1.5G. The sphere is far smaller than the wavelength, and a value for a range is a mean over photon energy. The dip is the lowest clear local minimum from 390 to 750 nm, and its place is only rough.", "These are the figures of the magnetic order that is given, and can change much with that order. The plasma energy and colour can be far off if the moments are false.", "The lowest plasmon is taken as the first energy at which ε₁ rises through zero with an ε₂ under 2, or under 5 if that zero is sharp. The strongest peak of energy loss can lie far higher. Over 8 eV ε₁ often grazes zero, so the plasmon can be many eV wide, and another zero could have counted. Its energy hasn't been tested against measurement.", "The remaining notes are on the crystal's structure and ground state.", "Without a U, r²SCAN+rVV10 can turn an insulating sulfide or selenide with moments into a metal, as r²SCAN did GaV₄S₈ in our tests, though most such metals had no gap in HSE06 either."], "caution": "The crystal's structure or ground state is in some doubt; see the notes after the results.", "structure": {"cell": {"a": 5.781}, "sites": [["Pd", "3c", 0, 0.5, 0.5], ["V", "1b", 0.5, 0.5, 0.5], ["Se", "4e", 0.2635, 0.2635, 0.2635]], "relaxed_in": "r²SCAN+rVV10", "starting_structure": "a calculated one from the Alexandria database"}, "values": {"unscreened_plasma_energy_of_free_electrons_eV": 2.41, "lowest_plasmon_eV": 15.08, "interband_onset_eV": null, "reflectance_percent": {"450 nm": 35, "550 nm": 25, "633 nm": 38, "650 nm": 38}, "permittivity_at_633_nm": {"ε1": 1.5, "ε2": 9.5}, "dip_in_reflectance": {"wavelength_nm": 530, "reflectance_percent": 22}, "interband_ε2": {"0.5 eV": 32, "0.75 eV": 14, "1 eV": 7.1, "1.25 eV": 7.3, "1.5 eV": 19, "2 eV": 9.2, "3 eV": 13, "5 eV": 3.4}, "colour_CIELAB": {"L*": 61, "a*": 18, "b*": -5, "C*": 19}, "sunlight_absorbed_by_an_opaque_piece_percent": 60, "daylight_through_a_10_nm_film_percent": 55, "absorption_of_a_small_sphere_in_water_um2_per_um3": {"400 to 700 nm": 18, "700 to 1350 nm": 8.2}, "mean_interband_ε2_from_800_to_2500_nm": 13}, "ground_state": {"method": "r²SCAN+rVV10", "program": "dft", "energy_above_hull_meV_per_atom": 149, "magnetic_order": "ferromagnetic"}, "notes_on_the_results": {"notes": ["The mean ε₁ first rises through zero at 0.97 eV, but with an ε₂ of 8.0 that is too damped to count as a plasmon. The lowest zero that is sharp, or has little loss, is the plasmon at 15.08 eV.", "Up to 8 eV, the mean ε₂ of the transitions between bands has local peaks of 20 at 1.6 eV, 13 at 3.0 eV and 4.9 at 6.6 eV. It is already over 1 at 0.3 eV, the lowest energy that is looked at, so no onset is given. A clear window, in which it stays under 1 just above the plasmon, is looked for only where the plasmon lies under 5 eV.", "Between 0.5 and 5 eV, a small sphere of it in water absorbs with its most prominent peak at 4.40 eV, where its cross-section for each volume is 65 μm² per μm³ and ε is 0.08 + 3.7i. The sphere's plasmon needs ε₁ near −3.5 and a small ε₂.", "The remaining notes are on the crystal's structure and ground state.", "DFT often gives a metal weak moments that the real one lacks, so this one's may not be real."]}, "run_times": {"this_property": ["r²SCAN+rVV10 single point with independent-particle optics (8 atoms, 500 k-points, 142 bands, k·p interpolation between the k-points, spin-polarised): 2.2 min on 4 vCPUs (AMD EPYC)."]}}